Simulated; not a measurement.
{"formula": "Ba3Al2Ge2", "space_group": "C2/m", "property": "relaxed structure and formation energy", "method": {"name": "r²SCAN", "program": "dft", "known_error": "On alloys and other crystals with few anions or none in our tests, it missed measured formation enthalpies by 0.05 eV per atom and volumes by 1.5% on average. Its competing phases and elements may have used any of our builds. Put on one zero, their energies agreed within 0.13 meV per atom in nine of ten, but about one magnetic run in fifty ended in another state."}, "notes": ["A learned potential took the relaxation's first steps, and DFT finished it. No distortion of lower symmetry was looked for, except any that an order of spins or orbitals brings, so the crystal may be unstable against one.", "The hull is built from a list of measured and predicted phases of these elements, in the same method. Most of those were relaxed by a learned potential and then loosely by DFT, which in a few left the potential's cell as it was.", "The states at the Fermi level are averaged over about 0.1 eV.", "A label such as Ba1 counts that element's sites, in the structure's order.", "The formation energy is relative to bcc Ba, fcc Al and diamond Ge."], "structure": {"cell": {"a": 12.638, "b": 4.822, "c": 8.188, "beta": 115.03}, "sites": [["Ba", "2a", 0, 0, 0], ["Ba", "4i", 0.1734, 0, 0.602], ["Al", "4i", 0.2991, 0, 0.0737], ["Ge", "4i", 0.4986, 0, 0.6625]], "relaxed_in": "r²SCAN", "before_relaxation": {"source": "a calculated one from the Alexandria database", "space_group": "C2/m", "cell": {"a": 12.593, "b": 4.837, "c": 8.328, "beta": 115.51}, "sites": [["Ba", "2a", 0, 0, 0], ["Ba", "4i", 0.1773, 0, 0.6103], ["Al", "4i", 0.3011, 0, 0.072], ["Ge", "4i", 0.4951, 0, 0.6605]]}}, "values": {"formation_energy_eV_per_atom": -0.491, "energy_above_hull_meV_per_atom": 96, "cohesive_energy_eV_per_atom": 3.5, "band_gap_eV": 0.0, "states_at_fermi_level_per_eV_per_atom": 0.48, "unenhanced_sommerfeld_coefficient_mJ_per_K2_per_mol_of_atoms": 1.12, "density_g_per_cm3": 4.49, "volume_Å3_per_atom": 32.3, "magnetic_order": "none", "dimensions_of_bonding": 3, "is_polar": false, "nearest_neighbours_Å": {"Al–Ge": 2.56, "Ba–Ge": 3.35, "Ba–Al": 3.49}, "neighbours": {"Ba1": "6 Al (2 at 3.57 and 4 at 3.73 Å), 4 Ge at 3.66 Å and 2 Ba at 4.47 Å", "Ba2": "5 Ge (2 at 3.35, 2 at 3.44 and 1 at 3.93 Å), 3 Al (2 at 3.49 and 1 at 3.50 Å) and 4 Ba (2 at 3.88, 1 at 3.97 and 1 at 4.47 Å)", "Al": "1 Ge at 2.56 Å, 2 Al at 2.75 Å and 6 Ba at 3.49 to 3.73 Å", "Ge": "1 Al at 2.56 Å, 1 Ge at 2.68 Å (Al–Ge–Ge 114°) and 7 Ba at 3.35 to 3.93 Å"}, "lowest_mixture_of_other_formulas": [{"formula": "Ba10Al3Ge7", "space_group": "P6_3/mcm", "share_of_atoms": 0.714, "formation_energy_eV_per_atom": -0.634, "structure_is_from": "the Materials Project"}, {"formula": "BaAl4", "space_group": "I4/mmm", "share_of_atoms": 0.179, "formation_energy_eV_per_atom": -0.28, "structure_is_from": "the Materials Project"}, {"formula": "BaAlGe", "space_group": "P-6m2", "share_of_atoms": 0.107, "formation_energy_eV_per_atom": -0.572, "structure_is_from": "the Materials Project"}], "energy_above_that_mixture_meV_per_atom": 73}, "notes_on_the_results": {"notes": ["The crystal lies 96 meV per atom above another structure of this formula, one from the Materials Project in space group Immm. That structure has a formation energy of −0.586 eV per atom and 32.2 Å³ per atom, and is listed with 7 atoms in its primitive cell. On its own mesh of k-points, that structure's gap is zero in r²SCAN. The Materials Project or the COD lists a sample in that space group.", "No lower state came from starting with parallel or opposed spins."]}, "run_times": {"relaxation_and_ground_state": ["The learned potential PET-MAD, first guess at the structure, which DFT may not use (7 atoms): 19 s on 4 vCPUs (AMD EPYC).", "r²SCAN single point, 8 runs (7 atoms): from 13 s (180 k-points, light settings) to 76 s (180 k-points, spin-polarised, light settings) on 4 vCPUs (Intel Xeon), summing to 3.6 min.", "r²SCAN single point, 4 runs: from 10 s (14 atoms, 120 k-points, spin-polarised, light settings) to 16 s (14 atoms, 90 k-points, spin-polarised, light settings) on 16 vCPUs, summing to 54 s.", "r²SCAN relaxation (7 atoms, 200 k-points, 8 steps): 10 s on 16 vCPUs (Intel Xeon).", "r²SCAN single point with band energies (7 atoms, 200 k-points, bands at 239 k-points): 16 s on 16 vCPUs (Intel Xeon).", "Together these used 37 vCPU-minutes."]}}